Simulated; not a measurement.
{"formula": "FeRu5Al6", "space_group": "Immm", "property": "magnetic moments under pressure", "method": {"name": "r²SCAN, from cells of slightly less and more volume with the shape and atoms relaxed, at 0 K", "program": "dft", "known_error": "In our tests of r²SCAN on three strongly magnetic metals, the net moment's fall with pressure was within 12% of the measured one in two of them, but three times too small in YFe₂, and in 29 crystals whose d ln m/d ln V was 1 or more, another meta-GGA found no magnetic order in half, and typically differed by a factor of two in the rest."}, "notes": ["The remaining notes are on the crystal's structure and ground state.", "r²SCAN can give a metal moments that are too large, or that the real one lacks, and can choose the wrong order."], "values": {"log_moment_slope_with_log_volume": 0.62, "hydrostatic_bulk_modulus_GPa": 200}, "structure": {"cell": {"a": 4.199, "b": 6.052, "c": 12.562}, "sites": [["Fe", "2a", 0, 0, 0], ["Ru", "2d", 0.5, 0, 0.5], ["Ru", "4i", 0, 0, 0.3298], ["Ru", "4j", 0.5, 0, 0.1516], ["Al", "4h", 0, 0.2261, 0.5], ["Al", "8l", 0, 0.2619, 0.1728]], "relaxed_in": "r²SCAN", "starting_structure": "a calculated one from the Alexandria database"}, "ground_state": {"method": "r²SCAN", "program": "dft", "energy_above_hull_meV_per_atom": 0, "magnetic_order": "antiferromagnetic"}, "notes_on_the_results": {"notes": ["With 2% less and more volume (steps of 0.02 in ln V), and the shape and atoms relaxed, in the same magnetic order, the pressure changes by +4.17 and −3.83 GPa, which is a bulk modulus of 200 GPa. Each 1% of volume changes a by 0.32%, b by 0.38% and c by 0.30%.", "The integral of the spin density's size, which is 0.31 μB per atom, changes by −1.26% when squeezed and by +1.21% when stretched, so d ln m/d ln V is 0.62."]}, "run_times": {"this_property": ["r²SCAN relaxation in a fixed cell, 7 runs (24 atoms, 256 k-points, spin-polarised): from 66 s (2 steps) to 2.1 min (4 steps) on 16 vCPUs, summing to 11 min."]}}